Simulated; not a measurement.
{"formula": "PuRu3B2", "space_group": "P6/mmm", "property": "surface energy and work function", "of": {"face": "(1 1 -2 0)", "terminations": ["PuRuB2, with 2 Ru at 1.38 Å beneath it as cut", "2 Ru, with PuRuB2 at 1.38 Å beneath it as cut"]}, "method": {"name": "r²SCAN on a slab", "program": "dft", "known_error": "In our r²SCAN tests on four faces of Fe and Ni, work functions were 0.25 to 1.0 eV too low, and Fe's mean surface energy matched measurement; other magnets' are untested."}, "notes": ["The slab was started in the crystal's magnetic order, and no other was tried at the face.", "Its f electrons can settle in other orbitals than the crystal's, which isn't checked directly. In our tests that moved a metal's surface energy by about 0.1 J/m², and made an oxide's far too high.", "The surface stress is rough: in our test on one face of a metal, it went from 0.8 to 1.9 N/m with the mesh and the thickness.", "The moments are sizes, for each element's outermost atoms, however deep those lie. Each is within a sphere whose radius is about 0.4 of its atom's shortest bond, so a change in that bond at the face changes the value by that alone.", "The cut breaks 28.3 Pu–Ru (3.14 Å), 14.1 Pu–B (3.20 Å), 14.1 Ru–B (2.18 Å) and 14.1 Ru–Ru (2.77 Å) bonds per nm², for the two new faces together.", "The slab's two sides differ, so its energy and stress are their means, and any pair of numbers is in the order of the terminations.", "The slab is bare and stoichiometric. A learned potential (PET-OMat) chose its cut and starting positions, from which r²SCAN relaxed it, with its middle held. A reconstruction may have been missed, and no other thickness was tried.", "The values leave out spin–orbit coupling.", "The remaining notes are on the crystal's structure and ground state.", "A partly filled 5f shell has several states in r²SCAN, and a calculation can end in one that is up to 0.1 eV per atom above the lowest, with another gap and another ranking of the magnetic orders. In our tests, r²SCAN's volumes for metals with moments on plutonium ran from 6% too small to 10% too large.", "The ground state's moments on plutonium are the spins alone, without the orbital moments that spin–orbit coupling brings. The real moments on plutonium, and their order, may be quite different, and in many such metals they vanish.", "DFT can miss strong correlation in the 5f bands of plutonium, so the real states at the Fermi level may be quite different.", "r²SCAN can give a metal moments that are too large, or that the real one lacks, and can choose the wrong order."], "values": {"mean_surface_energy_J_per_m2": 2.38, "work_function_eV": [3.56, 4.0], "mean_tensile_surface_stress_averaged_over_directions_N_per_m": 0.8, "outer_atoms_move_out_from_slab_middle_A": [{"Pu": -0.27, "Ru": 0.04, "B": -0.24}, {"Ru": -0.16}], "moment_within_spheres_of_topmost_atoms_μB": [{"Pu": 4.9, "Ru": 0.12}, {"Pu": 4.68, "Ru": 0.68}], "their_moment_within_spheres_in_the_crystal_μB": [{"Pu": 4.77, "Ru": 0.33}, {"Pu": 4.77, "Ru": 0.33}]}, "structure": {"cell": {"a": 5.538, "c": 2.95}, "sites": [["Pu", "1a", 0, 0, 0], ["Ru", "3g", 0.5, 0, 0.5], ["B", "2c", "1/3", "2/3", 0]], "relaxed_in": "r²SCAN", "starting_structure": "a calculated one from the Materials Project", "slab": {"atoms": 24, "thickness_A": 11.1, "surface_cell": {"a": 2.95, "b": 9.59, "gamma": 90.0}}}, "ground_state": {"method": "r²SCAN", "program": "dft", "energy_above_hull_meV_per_atom": 0, "magnetic_order": "ferromagnetic"}, "notes_on_the_results": {"notes": ["Another cut of this face gives 2.18 J/m²."]}, "run_times": {"this_property": ["The learned potential PET-OMat, first guess at the structure, which DFT may not use (6 atoms): 9 s on 4 vCPUs (AMD EPYC).", "The learned potential PET-OMat, screening and relaxations of candidate slabs, 3 runs (at most 96 atoms): from 57 s (1 face) to 3.8 min (10 faces) on 16 vCPUs (AMD EPYC), summing to 5.7 min.", "r²SCAN relaxation in a fixed cell, 5 runs (spin-polarised, cell with vacuum): from 4.2 min (24 atoms, 49 k-points, 5 steps) to 26 min (48 atoms, 28 k-points, 6 steps) on 16 vCPUs (AMD EPYC), summing to 62 min.", "r²SCAN single point, 2 runs (spin-polarised, cell with vacuum): 12 min (18 atoms, 190 k-points) and 18 min (24 atoms, 114 k-points) on 32 vCPUs (AMD EPYC).", "r²SCAN single point, 3 runs (6 atoms, spin-polarised): from 88 s (2,200 k-points) to 5.5 min (2,660 k-points) on 4 vCPUs (AMD EPYC), summing to 11 min.", "r²SCAN single point, 4 runs (spin-polarised): from 1.9 min (24 atoms, 100 k-points, cell with vacuum) to 15 min (48 atoms, 60 k-points, cell with vacuum) on 16 vCPUs (AMD EPYC), summing to 25 min.", "r²SCAN single point, with its SCF unconverged (24 atoms, 114 k-points, spin-polarised, cell with vacuum): 18 min on 16 vCPUs (AMD EPYC).", "Together these used 46 vCPU-hours.", "These runs were for 5 cuts of its faces together."]}}